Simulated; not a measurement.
{"property": "capture of carriers at a defect's level", "host": "α-quartz SiO₂", "formula": "SiO2", "space_group": "P3_221", "defect": "Sn on a site of Si next to an interstitial K", "symbol": "Sn_Si–K_i", "level": "(+1/0)", "method": "Every value is calculated by DFT, and not measured, in our plane-wave PAW DFT code. Each is under its method's name: the screened hybrid HSE06; DD-r²SCAN, which is r²SCAN with a share of 1/ε∞ = 0.417 of unscreened exact exchange; the middle-range hybrid HISS; or plain r²SCAN, whose gap is too narrow. The cell has 144 sites, on r²SCAN's lattice, with one mean-value k-point and smooth cutoffs centred on 510 eV (HSE06 and HISS) and 540 eV (DD-r²SCAN and r²SCAN). Each charge's start came from a search of many sites, shapes and spins in r²SCAN and HSE06, on an earlier build. HSE06 relaxed those starts. To find two states that a downhill path joins, one charge's structure is then given the other charge and relaxed. Each method relaxed both states at those spins, and followed each along the line through the minima, with closed shells kept unpolarised. Lower electronic states were searched for at both minima's structures, and not at the other points. The points take a looser SCF tolerance than the default, which moved a test's energy by under 0.2 meV. Where the carrier leaves its orbital on the defect, the difference of the two curves is extended as a straight line. Levels have Kumagai and Oba's correction (Phys. Rev. B 89, 195205), and count from that method's own band edges. The ions beyond the cell are added, as a second vibration that a point charge displaces, to the relaxation energies, Huang–Rhys factors, light, barriers and cross-sections. Cross-sections follow Alkauskas, Yan and Van de Walle (Phys. Rev. B 90, 075202), on each method's anharmonic curves. All take HSE06's electron–phonon coupling with the bands within 26 meV of the edge, uncorrected for the cell's charge, and a point charge's Sommerfeld factor at HSE06's harmonic mean mass. That analysis is by our own code. There is no spin–orbit coupling, dispersion term, vibrational entropy or narrowing of the gap by vibrations.", "lab_check": {"result": "This kind missed most of the marks that were set before it was compared with measurements. Only its levels passed. The figures are HSE06's, mostly for Si, Ge and GaN, and no gate oxide or silicon nitride was checked.", "levels": "Passed in HSE06 and DD-r²SCAN, and missed in the other two. 55 of 57 were found, and missed by 0.13 eV on average (10% of the gap), and by up to 0.67. DD-r²SCAN's missed by 0.13, HISS's by 0.18 and r²SCAN's by 0.28. Differences within a host missed by 0.14 eV, which is 90% of their mean size, though those over 0.2 eV had the right sign in 93% of pairs. The only three in oxides (Ga₂O₃ and ZnO) were all about 0.4 eV too shallow (34 to 71% of their depth). HSE06's gaps of GaN and AlN are 8% too narrow, and the other hybrids' 5 to 16% too wide. Oxides' gaps may be further off.", "relaxation_energies": "Missed. 20 were too large by 0.17 eV on average (53% of the measured mean), as an offset and not a factor, and the other hybrids' were larger still. In GaN about 0.07 eV of that comes from how the measured ones are defined. Changes within a host were good to 28%, and those over 0.1 eV had the right sign in 96% of pairs. Ten phonon energies were 37% too low, largely as they leave out the ions beyond the cell.", "light": "Missed. All 16 energies were too low, by 0.45 eV on average (17%; DD-r²SCAN's missed by 12% and HISS's by 11%) and by up to 1.3 in ZnO, though changes over 0.2 eV within a host all had the right sign. Ten widths in GaN were within 11% on average, but their order was unreliable.", "cross_sections": "Missed badly. 30 of 44 got a value. The 16 that release under three times their relaxation energy were off by a median factor of 10, and by up to 10⁵. The other 14 were off by a median factor of about 6,000, and by up to 10¹⁰ or more, nearly all too low, as were all 7 at attractive centres.", "barriers": "Missed. The cross-sections' own had a value for only 11, which missed by 0.02 eV on average, or as much as their size. Of the 16 classical barriers on the curves, 8 were under 0.1 eV, and the rest were 0.12 to 2.3 eV. So a high barrier or a small cross-section here doesn't show that the real capture is slow."}, "known_error": "A random sample, of 69 levels of 25 defects, was repeated in HSE06 in a cell about twice as large, at one k-point. In gaps over 2 eV the levels moved by 0.3% of the gap on average, the relaxation energies by 1.5% of their mean and the barriers by 5% of theirs. In narrower gaps those were 1.3%, 7% and 27%, the last mostly in a few cases. Cross-sections typically moved under twofold, but at worst by over 10⁵ (in Ge). By the later, fuller set of those repeats, about one in nine distances between the minima, and one in seven Huang–Rhys factors, moved by 10% or more. Searching 26 crossings in all coordinates changed their barriers by about 20% of their mean, and lowered 5 by over 0.1 eV. In a small cell, VASP's HSE06 repeated 172 sums of the two relaxation energies to 0.3% of their mean in the wider gaps, and to 0.5% in the narrower. In one more it ended in another electronic state, and was 55% higher. A barrier that rests on an extended curve is rough. Searching 61 defects again, with three times the random moves, found a lower state at 7 of their 183 stable charges (4%).", "definitions": "Q is the mass-weighted distance along the straight line from the higher charge's minimum (x = 0) to the lower's (x = 1). A charge's relaxation energy is its energy at the other's structure above its own minimum. Its phonon energy is from the cell's curvature along Q about that minimum, and its Huang–Rhys factor counts the phonons in its relaxation. A barrier on the curves is the least classical energy at which the two states meet, with the carrier at its band's edge. Tunnelling or a crossing off the line can make a real activation energy far lower, and a repulsive centre's field adds to it. Marcus's is (released − λ)²/4λ, for the mean relaxation energy λ, where the two are within twofold. A capture is inverted if it releases more than the final charge's relaxation energy. Light's energies are vertical ones, between the level and that band's edge. They're given where they lie in the gap and both charges keep the carrier on the defect, and don't show that it glows. A width is at half height, for a Gaussian. It takes one vibration along the line for all those in the cell, and so is narrower than they would give wherever soft and stiff ones both take part. A cross-section is for direct capture by many phonons alone, into one final structure, and is the coefficient over √(3kT/m), with the density-of-states mass. It leaves out capture through excited or hydrogen-like states, other vibrations, Auger capture and light, so a real one can be far larger. The carrier is taken to be in its band, though many oxides trap holes by themselves. A host's atom between the sites, with an empty site beside it, has sometimes just swung aside by about 1 Å, with its bonds whole. A small v is a vacancy.", "notes_with_values_in_HSE06_unless_they_name_another_method": ["Some of these results are doubtful; see the notes after them."], "band_gap_eV": {"HSE06": 7.82, "DD-r²SCAN": 10.58, "HISS": 8.97, "r²SCAN": 6.61}, "level_above_valence_band_eV": {"HSE06": 5.04, "DD-r²SCAN": 6.85, "HISS": 5.93, "r²SCAN": 4.04}, "distance_between_the_minima_u½Å": {"HSE06": 5.61, "DD-r²SCAN": 6.03, "HISS": 5.88, "r²SCAN": 5.61}, "longest_move_of_an_atom_Å": {"HSE06": 0.44, "DD-r²SCAN": 0.48, "HISS": 0.47, "r²SCAN": 0.44}, "part_of_each_relaxation_energy_from_ions_beyond_the_cell_eV": 0.33, "states": [{"charge": 1, "net_spin_μB": 0, "structure_in_HSE06": "One Sn lies on a 4-fold site of Si, with 4 O at 1.89 to 1.93 Å. One K lies between the sites, with 8 O at 2.41 to 3.00 Å and 4 Si at 2.95 to 3.09 Å. Those two atoms are 3.25 Å apart. Only an atom's twelve nearest neighbours are counted, and others may be as near as the last.", "relaxation_energy_eV": {"HSE06": 1.92, "DD-r²SCAN": 2.17, "HISS": 2.13, "r²SCAN": 1.83}, "phonon_energy_meV": {"HSE06": 20, "DD-r²SCAN": 20, "HISS": 20, "r²SCAN": 19}, "Huang_Rhys_factor": {"HSE06": 84.0, "DD-r²SCAN": 95.0, "HISS": 93.0, "r²SCAN": 81.0}}, {"charge": 0, "net_spin_μB": 1, "structure_in_HSE06": "One Sn lies 0.45 Å from a 4-fold site of Si, with 4 O at 2.02 to 2.06 Å. One K lies between the sites, with 8 O at 2.44 to 3.01 Å and 3 Si at 2.93 to 3.12 Å. Those two atoms are 3.25 Å apart.", "relaxation_energy_eV": {"HSE06": 1.59, "DD-r²SCAN": 1.88, "HISS": 1.81, "r²SCAN": 1.54}, "phonon_energy_meV": {"HSE06": 24, "DD-r²SCAN": 26, "HISS": 26, "r²SCAN": 24}, "Huang_Rhys_factor": {"HSE06": 54.0, "DD-r²SCAN": 63.0, "HISS": 60.0, "r²SCAN": 53.0}}], "electron_capture": {"reaction": "Sn_Si–K_i(+1) + e⁻ → Sn_Si–K_i(0)", "centre": "attractive", "energy_released_eV": {"HSE06": 2.78, "DD-r²SCAN": 3.73, "HISS": 3.04, "r²SCAN": 2.57}, "barrier_on_the_curves_eV": {"HSE06": "not found, as the level stops moving", "DD-r²SCAN": "not found, as the level stops moving", "HISS": "not found, as the level stops moving", "r²SCAN": "not found, as the level stops moving"}, "Marcus's_barrier_eV": {"HSE06": 0.15, "DD-r²SCAN": 0.36, "HISS": 0.15, "r²SCAN": 0.12}, "emitted_light_eV": {"HSE06": 1.19, "DD-r²SCAN": 1.85, "HISS": 1.23, "r²SCAN": 1.03}, "its_width_at_0_K_eV": {"HSE06": 0.51, "DD-r²SCAN": 0.5, "HISS": 0.51, "r²SCAN": 0.51}, "absorbed_light_that_frees_the_carrier_eV": {"HSE06": 4.7, "DD-r²SCAN": 5.89, "HISS": 5.17, "r²SCAN": 4.4}, "no_cross_section": "The curves give none."}, "hole_capture": {"reaction": "Sn_Si–K_i(0) + h⁺ → Sn_Si–K_i(+1)", "centre": "neutral", "energy_released_eV": {"HSE06": 5.04, "DD-r²SCAN": 6.85, "HISS": 5.93, "r²SCAN": 4.04}, "barrier_on_the_curves_eV": {"DD-r²SCAN": "over 2.5", "HISS": "over 2.5"}, "Marcus's_barrier_eV": {"HSE06": 1.54, "DD-r²SCAN": "over 2.5", "HISS": 2.0, "r²SCAN": 0.82}, "emitted_light_eV": {"HSE06": 3.12, "DD-r²SCAN": 4.69, "HISS": 3.81, "r²SCAN": 2.21}, "its_width_at_0_K_eV": {"HSE06": 0.63, "DD-r²SCAN": 0.65, "HISS": 0.65, "r²SCAN": 0.62}, "absorbed_light_that_frees_the_carrier_eV": {"HSE06": 6.63, "DD-r²SCAN": 8.73, "HISS": 7.74, "r²SCAN": 5.57}, "direct_multiphonon_cross_section_at_300_K_cm²": {"HSE06": "under 1e-24", "DD-r²SCAN": "under 1e-24", "HISS": "under 1e-24", "r²SCAN": 5.6e-22}, "in_HSE06": {"coupling_eV_per_u½Å": 0.012, "coupling_taken_at": "Sn_Si–K_i(+1)", "Sommerfeld_factor_at_300_K": 1.0}}, "agreement_between_methods": {"the_level_lies": {"in the gap's upper half": "HSE06, DD-r²SCAN, HISS and r²SCAN"}, "the_electron's_capture_is": {"inverted": "HSE06, DD-r²SCAN, HISS and r²SCAN"}, "the_hole's_capture_is": {"inverted": "HSE06, DD-r²SCAN, HISS and r²SCAN"}, "range_of_λ_among_the_hybrids_as_percent_of_its_mean": 14}, "atoms_in_HSE06": {"orbital_that_takes_the_carrier": "By Löwdin's projections at x = 0.5 and one k-point, which can make like atoms differ, it has 50% on Sn1 (mostly s), 13% on O1 (mostly p), 11% on O2 (mostly p) and 7% on O4 (mostly p), and 1% on the half of the atoms that is furthest from the defect.", "bonds_and_near_distances_that_change_most_Å_from_+1_to_0": ["O2–K1 3.504 → 3.274", "O5–K1 2.647 → 2.795", "O3–K1 2.884 → 2.737", "O2–Sn1 1.914 → 2.056", "O1–Sn1 1.892 → 2.017", "O4–Sn1 1.933 → 2.041"], "columns": "atom | place at x = 0, in Å from the defect's middle | move to x = 1, in Å | moments at x = 0 and 1, in μB | Bader charges likewise", "nearest_atoms": ["Sn1 | -0.49 -0.74 1.36 | 0.07 0.11 0.27 | 0.00 0.45 | 2.60 2.02", "K1 | 0.49 0.74 -1.36 | -0.02 -0.09 0.14 | 0.00 0.00 | 0.84 0.84", "O1 | -1.52 -1.54 2.73 | -0.18 -0.35 -0.19 | 0.00 0.17 | -1.44 -1.48", "O2 | 1.31 -0.34 1.87 | 0.32 -0.16 -0.25 | 0.00 0.15 | -1.47 -1.51", "O3 | -0.22 -1.81 -0.22 | -0.02 0.09 0.15 | 0.00 0.01 | -1.50 -1.54", "O4 | -1.20 0.86 0.54 | -0.07 0.01 -0.01 | 0.00 0.07 | -1.50 -1.55", "O5 | 0.84 2.91 -2.83 | 0.02 0.02 0.05 | 0.00 0.00 | -1.68 -1.68"]}, "curves_in_HSE06": {"columns": "x | Q in u½Å | the cell's energy in eV above its own minimum, of Sn_Si–K_i(+1) | of Sn_Si–K_i(0). Brackets mark a point that the curve leaves out, as one charge's electrons are changing their state there or before it, and a dash one that wasn't obtained.", "points": ["-1.19 | -6.67 | 2.628 | 3.742", "-0.91 | -5.13 | 1.437 | 2.747", "-0.63 | -3.54 | 0.632 | 2.083", "-0.31 | -1.73 | 0.142 | 1.620", "0.00 | 0.00 | 0.000 | 1.256", "0.25 | 1.40 | 0.089 | 0.890", "0.50 | 2.80 | 0.367 | 0.472", "0.75 | 4.21 | 0.859 | 0.132", "1.00 | 5.61 | 1.588 | 0.000", "1.26 | 7.08 | 2.610 | 0.164", "1.50 | 8.40 | 3.746 | 0.602", "1.76 | 9.87 | 5.194 | 1.388", "2.05 | 11.49 | 6.970 | 2.574"]}, "host_crystal": {"primitive_cell_Å": ["4.9192 0.0000 0.0000", "-2.4596 4.2602 0.0000", "0.0000 0.0000 5.4160"], "supercell_matrix": [[-2, 1, 0], [-2, -3, 0], [2, 1, 2]], "nearest_image_Å": 13, "means_over_directions_in_r²SCAN": {"optical_permittivity": 2.4, "static_permittivity": 4.5, "mean_longitudinal_optical_phonon_meV": 124}, "masses_of_one_band_and_valley_in_HSE06": {"electron": {"density_of_states": 0.49, "harmonic_mean": 0.49}, "hole": {"density_of_states": 4.2, "harmonic_mean": 3.0}}}, "notes_on_the_results": {"notes_with_values_in_HSE06_unless_they_name_another_method": ["This Sn_Si–K_i(0) lies 0.16 eV above the lowest that was found at that charge, and so is metastable. The level between the two charges' lowest states is at 4.88 eV from the valence band's edge.", "Sn_Si–K_i(0) is never the lowest charge (a negative U), by at least 0.51 eV: +1 and -1 are equal at 4.36 eV from the valence band's edge.", "In HSE06, DD-r²SCAN, HISS and r²SCAN the level stops moving along the line before it reaches the conduction band. An excited state, which an extended curve may follow, or other motions could still take it there, so this doesn't show that electrons are captured slowly.", "A level that involves a strongly relaxed state can depend on the cell. "]}, "run_times": ["HSE06 relaxation and search for lower electronic states in our DFT code, 4 runs (145 atoms): 18 to 27 s each on one H100.", "HSE06 in our DFT code: both charges' relaxations, the points of both curves, and the searches for lower electronic states (145 atoms): 160 s on one H100.", "HSE06 relaxation of the perfect supercell, and band edges in the primitive cell, in our DFT code (144 atoms): 15 s on one H200.", "HSE06 electron–phonon couplings with the band edges in our DFT code (145 atoms): 109 s on one H100.", "DD-r²SCAN in our DFT code: both charges' relaxations, the points of both curves, and the searches for lower electronic states (145 atoms): 186 s on one H100.", "DD-r²SCAN relaxation of the perfect supercell, and band edges in the primitive cell, in our DFT code (144 atoms): 14 s on one H200.", "HISS in our DFT code: both charges' relaxations, the points of both curves, and the searches for lower electronic states (145 atoms): 173 s on one H100.", "HISS relaxation of the perfect supercell, and band edges in the primitive cell, in our DFT code (144 atoms): 24 s on one H200.", "r²SCAN in our DFT code: both charges' relaxations, the points of both curves, and the searches for lower electronic states (145 atoms): 610 s on 32 vCPUs (AMD EPYC 9755).", "r²SCAN relaxation of the perfect supercell, and band edges in the primitive cell, in our DFT code (144 atoms): 10 s on 32 vCPUs (AMD EPYC)."]}